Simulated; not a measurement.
{"title": "GeH₂ leaving (*Ge)(*GeH)GeH₂, on Ge(110), with one H on each top Ge atom (after 1 H₂)", "sort": "desorption of a product", "process": "chemical etching, by neutral molecules or atoms in a vacuum, with no ions, light or solvent", "equation": "(*Ge)(*GeH)GeH₂ → the surface without it + GeH₂(g)", "notation": "A star marks an atom that is bound to the rest of the solid, a dot a dangling bond, and (g) one molecule or atom in the gas.", "surface": "Ge(110), with one H on each top Ge atom. The surface had already been through (*Ge)(*GeH)₂GeH + H₂(g) → (*Ge)(*GeH)GeH₂ + *GeH₂. Each earlier step gave the lowest such product that a search found, whatever its barrier.", "series": [{"series": "A surface atom desorbs with its end groups (the atom's end groups: H₂; the atom's bonds to the solid: 2; the earlier steps: 1 × H₂; what leaves with it: H₂)", "what_changes": "the surface and its site", "here": "Ge(110), with one H on each top Ge atom; site 1; (*Ge)(*GeH)GeH₂"}], "method": {"slab": "The slab was cut from the bulk crystal, with 5 atomic layers and an H-capped back. The lowest layer and its H are held. For this record DFT relaxed all but the 24 held atoms of the slab's 86 (Ge₆₀H₂₆), in a periodic cell of 12.00 by 11.31 Å at 90° (1.36 nm²) that is 25 Å high. The cell's sides and the held atoms' places were set beforehand, with our DFT code, another plane-wave PAW code.", "dft": "Plane-wave PAW DFT in VASP 6.6.1, with a cutoff of 500 eV, a 2×2 mesh of k-points shifted from Γ by 0.5 and 0.5 of a step, Gaussian smearing of 0.01 eV and a dipole correction. Each gas is one molecule in a box, at the same cutoff. The PAW datasets are VASP's Ge_GW, Ge_d and H_GW, whose projectors are applied in real space on slabs. Of an element's two, the one with the d shell as valence is for its atoms in the bonds that the search named, those that leave, those bound to N, O or F before the step, and a gas's. Structures were converged on r²SCAN+rVV10's own forces, to 0.045 eV/Å unless a doubt says otherwise, by our optimiser, in which a learned potential only chooses the next point. Each energy is then a single point from a fresh start, with its total moment held at a whole number. Where a closed shell on a slab had orbitals that polarise easily, or a narrow gap, a start with opposed moments was tried too, and a triplet if that won, if the gap was narrow or, in r²SCAN+rVV10, if one atom had filled and empty levels close together. A molecule with a small gap was tried at other total moments. Other methods began from r²SCAN+rVV10's moments, and on a slab kept an open shell's total. The lowest state is given, and that search can miss a lower one. The values in HSE06-D3(BJ), rev-vdW-DF2 and RPBE are such single points on r²SCAN+rVV10's structures, and not those methods' own minima or saddles. RPBE has no dispersion term, so can put a state that dispersion binds, as it does a large adsorbed molecule, far too high. Short launches in RPBE start each run, seed its spins, and print the charges of r²SCAN+rVV10's orbitals, which they then hold still. Their energies and forces, of which VASP can warn, aren't used. HSE06's exact exchange is on VASP's coarser grid (PRECFOCK = Fast), which by an estimate puts about 1% of such cases off by 0.02 to 0.05 eV, or over 10% of a small value.", "search": "Paths were searched with the potential PET-MAD (PET-MAD-S 1.6, learned from r²SCAN without spin), with D3(BJ) added. From 2 choices of reacting atoms it relaxed 240 poses with the bonds half made, tried to climb from 4 of them to saddles, and drove the bonds from 30 other starts, and found 5 paths, repeats included. The choices were of these sorts: directly; with its two neighbours drawn together. 3 of the lowest paths were then tried in DFT. The record gives the lowest, preferring those without side reactions. Each saddle has a negative curvature in DFT, and was followed down on both sides. A lower path, or another reaction altogether, may exist. Beside those counts, a second search from 24 new starts, with another learned potential, offered DFT two further paths. The path that is given came from it. The lowest product was also sought by a second search, from new starts.", "clusters": "A value “on a cluster” is the slab's in HSE06-D3(BJ), plus the named method's less HSE06-D3(BJ)'s on H18Ge11, which is cut from each structure around the reacting atoms, with H on its 14 cut bonds. A gas is its own cluster. Those runs are PySCF's, all-electron and scalar-relativistic (X2C), with density fitting and no counterpoise correction. The functionals are in x2c-TZVPPall with added diffuse functions, and the VV10 and rVV10 terms are evaluated on densities that were converged without them. Whatever the cluster leaves out, such as most of a molecule's binding by dispersion, stays the hybrid's. As a test of the cut, the change from r²SCAN+rVV10 to HSE06-D3(BJ) in the reaction energy differs by 0.17 eV between cluster and slab, or 6% of that value. In six steps of deposition, ωB97M-V's values on a cluster lay a mean 0.07 eV (6%) from its values on the whole slab in our DFT code, mostly binding more, and 0.19 eV (25%) for one adsorption.", "zero_point_terms": "They are harmonic, from the vibrations of 12 atoms at and around the reacting bonds, with all the others held. DFT's are from central differences of 0.03 Å, which soften the turning of an X–H, so that a free H₂'s or HF's reads up to about 200i cm⁻¹. "}, "known_errors": ["Against seven measured activation energies of eliminations from silanes, halodisilanes and germanes in the gas, r²SCAN+rVV10 with zero-point terms was off by 0.18 eV on average (8%), and missed our mark on the changes between like reactions (0.28 eV off, or about 100% of their mean size). On those molecules ωB97M-V (7%) and CCSD(T) (5%) met our marks. Taking SiF₂, SiCl₂, GeCl₂ or GeBr₂ out of a whole dimer on a perfect (100) terrace needed about twice the energy that their measured desorption temperatures imply (2.1 eV or 93% more, for an assumed prefactor of 10¹⁴ per second), which missed our mark, so a real face probably loses them by another route. These checks, and any counts of repeated searches, are from calculations in our DFT code, another code. The quickest 26 of 28 steps that were searched afresh in both codes had the same sort of outcome, though in one a search found only a part of the path. Their r²SCAN+rVV10 barriers and other energies differed by a mean 0.018 eV (under 2%), and by at most 0.05 eV but for two reaction energies (0.13 and 0.28 eV), whose searches probably found different products. The other 2 weren't compared.", "In a random 44 steps with a whole barrier, a harder search from another seed moved that by a mean 0.04 eV (3%), and lowered no highest saddle by over 0.05 eV, but in two it found only a barrier 0.3 or 0.5 eV (5 or 48%) higher. Of eight with a partial or stray path, it lowered one by 1.05 eV (75% of those barriers' mean). Of 11 with no barrier, it gave a saddle in one. ", "Energies are electronic ones, extrapolated to no smearing, with no zero-point, thermal or entropy terms and no spin–orbit coupling. They hold for this slab and coverage, and the slab's size wasn't varied for this case.", "A surface that earlier steps prepared may not be in its lowest form. ", "An earlier step can leave the site far uphill, by up to 4 eV on diamond and SiC and about 1 eV on H-ended (110) faces of Si and Ge. The next step can relieve that strain, which may then be half or more of its reaction energy."], "doubts": ["Some of these results are doubtful; see the notes after them."], "reacting_bonds": {"mechanism_searched": "The reacting Ge atom and its H₂ are drawn away from every atom that holds them.", "site_and_mechanism": "directly", "bonds_to_break": ["Ge49–Ge45", "Ge49–Ge55"]}, "outcome": "One saddle was found on the path. After that the atoms had to be dragged into the product's bonding, and fell out of it when they were let go, so the path's end is no minimum. The path's end lies 0.37 eV above the saddle, so the whole step needs more than its barrier. The step's largest rise is from the surface before the step to the products apart.", "values": [{"quantity": "barrier, for a part of the step", "definition": "The energy of the saddle less that of the surface before the step.", "eV": {"r²SCAN+rVV10": 2.21, "HSE06-D3(BJ)": 2.23, "rev-vdW-DF2": 1.74, "RPBE": 1.64, "ωB97M-V on a cluster": 2.22}, "agreement": "The slab's 3 methods with dispersion span 0.49 eV, or 22% of r²SCAN+rVV10's value.", "zero_point_term_to_add_eV": {"r²SCAN+rVV10": -0.11}}, {"quantity": "largest rise", "definition": "Each method's own largest rise from one state to a later one, between the reactants and the products, among the states that it calculated. In r²SCAN+rVV10 it's from the surface before the step to the products apart.", "eV": {"r²SCAN+rVV10": 2.78, "HSE06-D3(BJ)": 2.93, "rev-vdW-DF2": 2.27, "RPBE": 1.64, "ωB97M-V on a cluster": 2.74}, "agreement": "The slab's 3 methods with dispersion span 0.66 eV, or 24% of r²SCAN+rVV10's value.", "zero_point_term_to_add_eV": {"r²SCAN+rVV10": -0.16}}, {"quantity": "reaction energy", "definition": "The energy of the products apart less that of the surface before the step. It's negative where the step releases energy. The surface after is the lowest of 2 relaxed forms.", "eV": {"r²SCAN+rVV10": 2.78, "HSE06-D3(BJ)": 2.93, "rev-vdW-DF2": 2.27, "RPBE": 1.53, "ωB97M-V on a cluster": 2.74}, "agreement": "The slab's 3 methods with dispersion agree on the sign, and span 0.66 eV, or 24% of r²SCAN+rVV10's value. RPBE, without dispersion, has the same sign as r²SCAN+rVV10.", "zero_point_term_to_add_eV": {"r²SCAN+rVV10": -0.16}}], "notes": ["Where two minima follow each other on the path, the saddle between them wasn't located. They can differ in conformation or in bonding.", "A separate search over sites and conformers found no product of this equation alone that lies more than 0.05 eV below this path's.", "No rate is given, since the barrier or the vibrations that were calculated don't support one."], "states": {"about": "All of these are r²SCAN+rVV10's, unless a key names another method. An atom's number is its place in the cell, and a bonded neighbour is any atom within about 1.3 times the sum of the covalent radii, which at a saddle can be a mere contact. Energies count from the surface before the step, with any arriving gas far away. An imaginary wavenumber is from DFT's curvature along a direction that the optimiser's model gave, so its size is roughly a lower limit. Stiff vibrations are the harmonic ones above 1300 cm⁻¹, of the atoms around the reacting bonds alone. A slab's gap and edges are those of the whole thin slab at its k-points, surface states and underside included, so they aren't the material's own. Those points omit Γ, so they can overstate even the slab's gap, and serve only to compare states. Where a molecule has no bound empty level, its LUMO is a state of its box. The dipole is the whole cell's, and is positive where its positive end is on top. Bader's charges are left out where their basins were doubtful, and on a slab with covalent bonds between like atoms, where their signs can mislead. Hirshfeld's are on another scale, and are usually several times smaller. ", "in_order": [{"state": "the surface before the step", "is": "a minimum", "energy_eV": 0.0, "lengths_Å": {"Ge49–Ge45": 2.42, "Ge49–Ge55": 2.43}, "stiff_vibrations_per_cm": [2048, 2065, 2089, 2120], "bonded_neighbours_Å": {"Ge45": "Ge49 2.42, Ge39 2.44, Ge37 2.44, Ge28 2.45", "Ge49": "H85 1.53, H73 1.54, Ge45 2.42, Ge55 2.43", "Ge55": "H79 1.54, Ge49 2.43, Ge53 2.43, Ge38 2.45"}, "hirshfeld_charges_e": {"Ge45": 0.0, "Ge49": 0.1, "Ge55": 0.06}, "gap_eV": {"r²SCAN+rVV10": 2.1, "HSE06-D3(BJ)": 2.44}, "band_edges_from_the_vacuum_eV": {"r²SCAN+rVV10": {"highest_filled": -4.98, "lowest_empty": -2.89}, "HSE06-D3(BJ)": {"highest_filled": -5.15, "lowest_empty": -2.71}}, "dipole_e_Å": -0.02}, {"state": "the path's start", "is": "a minimum", "energy_eV": 0.0, "lengths_Å": {"Ge49–Ge45": 2.43, "Ge49–Ge55": 2.43}}, {"state": "the saddle", "is": "a saddle", "energy_eV": 2.21, "lengths_Å": {"Ge49–Ge45": 3.13, "Ge49–Ge55": 3.17}, "stiff_vibrations_per_cm": [1885, 1916, 1955, 2072], "bonded_neighbours_Å": {"Ge45": "Ge37 2.46, Ge28 2.48, Ge39 2.57, Ge55 2.63", "Ge49": "H73 1.58, H85 1.58", "Ge55": "H79 1.56, Ge53 2.44, Ge38 2.50, Ge45 2.63"}, "hirshfeld_charges_e": {"Ge45": 0.02, "Ge49": 0.18, "Ge55": 0.06}, "gap_eV": {"r²SCAN+rVV10": 1.27, "HSE06-D3(BJ)": 1.62}, "dipole_e_Å": -0.11}, {"state": "intermediate 1", "is": "a minimum", "energy_eV": 1.88, "lengths_Å": {"Ge49–Ge45": 4.28, "Ge49–Ge55": 2.69}, "other_bonds_since_the_reactants": "Ge45–Ge55 and Ge49–H79 formed"}, {"state": "the path's end", "is": "no minimum, but the point to which the atoms were dragged", "energy_eV": 2.58, "lengths_Å": {"Ge49–Ge45": 5.79, "Ge49–Ge55": 4.29}, "other_bonds_since_the_reactants": "Ge45–Ge55 formed"}, {"state": "the surface after the step", "is": "a minimum", "stiff_vibrations_per_cm": [2061, 2066], "bonded_neighbours_Å": {"Ge45": "Ge28 2.45, Ge37 2.45, Ge39 2.58, Ge55 2.64", "Ge55": "H79 1.54, Ge53 2.45, Ge38 2.49, Ge45 2.64"}, "hirshfeld_charges_e": {"Ge45": 0.02, "Ge55": 0.08}, "gap_eV": {"r²SCAN+rVV10": 1.41, "HSE06-D3(BJ)": 1.76}, "band_edges_from_the_vacuum_eV": {"r²SCAN+rVV10": {"highest_filled": -5.02, "lowest_empty": -3.61}, "HSE06-D3(BJ)": {"highest_filled": -5.18, "lowest_empty": -3.42}}, "dipole_e_Å": -0.02, "other_bonds_since_the_reactants": "Ge45–Ge55 formed"}, {"state": "the leaving gas", "is": "a molecule of GeH₂", "stiff_vibrations_per_cm": [1906, 1918], "bonded_neighbours_Å": {"Ge49": "H85 1.59, H73 1.59"}, "hirshfeld_charges_e": {"Ge49": 0.23}, "homo_lumo_gap_eV": {"r²SCAN+rVV10": 2.44, "HSE06-D3(BJ)": 3.16}}]}, "structures": {"about": "Positions in Å of the reacting groups and the atoms that hold them, with the vacuum along +z. The minima and saddles are r²SCAN+rVV10's. The slab is periodic in its plane, so two bonded atoms may be printed a cell apart.", "the path's start": "Ge28 6.00 1.41 11.26; Ge37 3.97 -1.48 13.21; Ge38 4.04 4.22 13.25; Ge39 7.99 -1.43 13.23; Ge45 5.97 -0.07 13.22; Ge49 5.55 0.91 15.40; Ge53 1.99 1.46 15.21; Ge55 4.02 2.79 15.24; H73 4.67 -0.15 16.08; H79 4.06 3.68 16.50; H85 6.80 1.00 16.28", "the saddle": "Ge28 5.97 1.40 11.23; Ge37 3.95 -1.45 13.24; Ge38 4.14 4.13 13.22; Ge39 7.86 -1.22 13.38; Ge45 5.74 0.23 13.40; Ge49 5.91 0.01 16.52; Ge53 2.17 1.29 15.12; Ge55 4.43 2.12 14.68; H73 4.59 0.20 17.37; H79 5.08 2.43 16.06; H85 6.84 0.77 17.55", "the surface after the step": "Ge28 5.98 1.42 11.21; Ge37 3.96 -1.43 13.19; Ge38 4.14 4.10 13.24; Ge39 7.86 -1.21 13.37; Ge45 5.74 0.25 13.35; Ge53 2.20 1.30 15.12; Ge55 4.46 2.12 14.71; H79 5.11 2.50 16.06"}, "notes_on_the_results": {"doubts": ["Another proposed path, which might be lower, came to nothing in DFT. What was to leave only moved into another bond."]}, "run_times": ["search for the lowest product with the learned potential PET-MAD and D3(BJ), 2 runs (86 atoms): 112 to 214 s each on 16 vCPUs (AMD EPYC, Intel Xeon).", "relaxations with the learned potential PET-MAD and D3(BJ) (86 atoms): 131 s on 8 vCPUs (AMD EPYC).", "search for the step's paths with the learned potential PET-MAD and D3(BJ), 2 runs (86 atoms): 1,468 to 1,739 s each on 16 vCPUs (AMD EPYC, Intel Xeon).", "starts for a second search with the learned potential PET-MAD and D3(BJ), 2 runs (86 atoms): 139 to 170 s each on 8 vCPUs (AMD EPYC).", "searches for saddles and their ends with a learned potential, and not DFT, 2 runs (86 atoms): 25 to 32 s each on one shared H100.", "single points on a second search's paths with the learned potential PET-MAD and D3(BJ), 2 runs (86 atoms): 47 to 51 s each on 4 vCPUs (AMD EPYC).", "first guesses at the step's saddles with the learned potential PET-MAD and D3(BJ) (86 atoms): 150 s on 16 vCPUs (Intel Xeon).", "relaxations with a learned potential, and not DFT (83 atoms): 9 s on one shared H100.", "checks of the proposed structures with the learned potential PET-MAD and D3(BJ) (86 atoms): 22 s on 8 vCPUs (AMD EPYC).", "single points of a molecule or a capped cluster in HSE06-D3(BJ), ωB97M-V, r²SCAN+rVV10, in a triple-zeta basis, in PySCF, 2 runs (29 atoms): 307 to 378 s each on 32 vCPUs (AMD EPYC, Intel Xeon).", "single points of a molecule or a capped cluster in HSE06-D3(BJ), ωB97M-V, r²SCAN+rVV10, in a triple-zeta basis, in PySCF (26 atoms): 384 s on 16 vCPUs (Intel Xeon).", "single points of a molecule or a capped cluster in HSE06-D3(BJ), ωB97M-V, r²SCAN+rVV10, in a triple-zeta basis, in PySCF (3 atoms): 11 s on 8 vCPUs (AMD EPYC)."]}